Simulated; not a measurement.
{"formula": "Eu2MgIrO6", "space_group": "P2_1/c", "property": "band gap", "method": {"name": "HSE06, without phonons or spin–orbit coupling", "program": "dft", "known_error": "In our one test on a magnet of a 4d or 5d metal HSE06's gap was about 2 eV wider than the measured one, and in 44 magnetic insulators of 3d metals it missed by 0.7 eV on average."}, "notes": ["The least direct gap is taken within one spin.", "HSE06 with spin–orbit coupling isn't set up here for magnets.", "Spin–orbit coupling, which is left out, splits a partly filled f shell, and may change this gap markedly.", "Coordinates of k are in the reciprocal axes of the conventional cell.", "The remaining notes are on the crystal's structure and ground state.", "r²SCAN can make the volume of a compound of divalent Eu 5% too small. It also binds trivalent Eu too weakly, by about 0.6 eV for each Eu atom beyond its usual error, in our test against measurement.", "The magnetic orders were compared without spin–orbit coupling, which is strong on Ir, and can change which is lowest.", "r²SCAN can give a metal moments that are too large, or that the real one lacks, and can choose the wrong order."], "caution": "Some of these results are doubtful; see the notes after them.", "structure": {"cell": {"a": 5.463, "b": 5.604, "c": 9.493, "beta": 125.15}, "sites": [["Eu", "4e", 0.2395, 0.049, 0.7491], ["Mg", "2a", 0, 0, 0], ["Ir", "2d", 0.5, 0, 0.5], ["O", "4e", 0.1605, 0.1965, 0.4563], ["O", "4e", 0.2604, 0.7055, 0.4549], ["O", "4e", 0.3402, 0.0242, 0.254]], "relaxed_in": "r²SCAN", "starting_structure": "a calculated one from the Materials Project"}, "values": {"band_gap_eV": 0.83, "gap_type": "indirect", "valence_top_at": "zone-boundary point k = (0.5, 0, −1)", "conduction_bottom_at": "zone-boundary point k = (0.5, 0.5, −0.5)", "least_direct_gap_eV": 0.87, "least_direct_gap_at": "zone-boundary point k = (0.5, 0, −1)", "band_gap_with_spin_orbit_eV": null}, "ground_state": {"method": "r²SCAN", "program": "dft", "energy_above_hull_meV_per_atom": 0, "band_gap_eV": 0.0, "band_gap_with_spin_orbit_eV": 0.0, "magnetic_order": "ferrimagnetic"}, "notes_on_the_results": {"notes": ["Both edges belong to the majority spin.", "HSE06 can hold up moments and open a false gap in a compound of a 4d or 5d metal that is really a metal, as many ruthenates and molybdates are.", "The structure was relaxed as a metal's, since r²SCAN leaves it no gap.", "The remaining notes are on the crystal's structure and ground state.", "Its Eu has a moment of about 6 μB, which marks it as trivalent, or nearly so. The real trivalent ion has no moment in its ground state, since its orbital moment, which is left out here, cancels its spin. r²SCAN also puts its one empty majority-spin 4f level at or just above the Fermi level, which closes any real gap or makes it far too narrow.", "r²SCAN puts europium's filled 4f states too high, which often closes a gap, and then makes its magnetic order unreliable. In that functional the crystal's electrons nearly fill whole bands, so the real one may well be a semiconductor."]}, "run_times": {"this_property": ["HSE06 single point with band energies, 2 runs (20 atoms, 64 k-points, spin-polarised): 3.6 min (bands at 5 k-points) and 4.1 min (bands at 10 k-points) on 16 vCPUs (AMD EPYC).", "PBEsol+U single point, 4 runs (20 atoms, 12 k-points, spin-polarised): 12 to 19 s each on 4 vCPUs (AMD EPYC), summing to 67 s.", "PBEsol+U search for the lowest filling of the orbitals (20 atoms, 12 k-points, spin-polarised, light settings): 8.6 min on 4 vCPUs (AMD EPYC).", "HSE06 single point with band energies, with its SCF unconverged (20 atoms, 64 k-points, bands at 10 k-points, spin-polarised): 4.2 min on 16 vCPUs (AMD EPYC).", "HSE06 single point with band energies (20 atoms, 64 k-points, bands at 10 k-points, spin-polarised): 31 min on 16 vCPUs (AMD EPYC).", "Together these used 12 vCPU-hours."]}}